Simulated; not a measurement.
{"formula": "Na2SrNpF8", "space_group": "I-4m2", "property": "refractive index and optical absorption", "method": {"name": "r²SCAN by independent particles, moved to HSE06's gap, without excitons, local fields, phonons or spin–orbit coupling", "program": "dft", "known_error": "We have no test on magnets, and in our tests on 54 other crystals with direct gaps over 1.2 eV, it missed the refractive index measured below the gap by 3% on average."}, "notes": ["Spin–orbit coupling, which is left out, splits a partly filled f shell, and may change the gap and this spectrum markedly.", "The onsets share the error of HSE06's gap. We have no test on such magnets, and in our tests on four magnetic dioxides of actinides HSE06 missed the measured gap by 0.3 eV on average.", "Coordinates of k are in the reciprocal axes of the conventional cell.", "The remaining notes are on the crystal's structure and ground state.", "A partly filled 5f shell has several states in r²SCAN, and a calculation can end in one that is up to 0.1 eV per atom above the lowest, with another gap and another ranking of the magnetic orders.", "The ground state's moments on neptunium are the spins alone, without the orbital moments that spin–orbit coupling brings. The real moments on neptunium, and their order, may be quite different, or they may vanish.", "r²SCAN puts the filled 5f levels of neptunium too high and the empty ones too low, so the real gap may be much wider than r²SCAN's, as it was by 1.5 to 2 eV in our tests of three dioxides.", "With spin–orbit coupling a gap in r²SCAN is usually too narrow, so it needn't be nearer the real one than the gap without.", "r²SCAN can choose the wrong magnetic order, or give one to a crystal that really has none."], "caution": "Some of these results are doubtful; see the notes after them.", "structure": {"cell": {"a": 5.546, "c": 11.174}, "sites": [["Na", "2a", 0, 0, 0], ["Na", "2c", 0, 0.5, 0.25], ["Sr", "2b", 0, 0, 0.5], ["Np", "2d", 0, 0.5, 0.75], ["F", "16j", 0.2353, 0.2618, 0.8679]], "relaxed_in": "r²SCAN", "starting_structure": "a calculated one from the Alexandria database"}, "values": {"refractive_index_at_long_wavelengths": 1.48, "electronic_permittivity": 2.18, "refractive_index_at_589_nm": 1.48, "refractive_index_at_589_nm_by_polarisation": {"across c": 1.48, "along c": 1.49}, "birefringence_at_long_wavelengths": 0.005, "birefringence_at_589_nm": 0.006, "abbe_number": 82, "onset_of_direct_absorption_at_1_per_μm_eV": 6.98, "onset_above_band_gap_eV": 2.86, "onset_of_direct_absorption_at_10_per_μm_eV": 7.16, "direct_absorption_at_589_nm_per_μm": 0, "efficiency_of_an_ideal_solar_cell_0.5_μm_thick_by_direct_absorption_percent": 0.0}, "ground_state": {"method": "r²SCAN", "program": "dft", "energy_above_hull_meV_per_atom": 0, "magnetic_order": "ferromagnetic", "kind_of_order_is_decided_in_this_method": false}, "notes_on_the_results": {"notes": ["Every transition is moved up by 2.36 eV, which makes the least direct gap 4.14 eV, as in HSE06. That is also its band gap, to within 0.02 eV.", "The transition across r²SCAN's least direct gap, at the zone-boundary point k = (0.5, 0, 0.5), is forbidden or nearly so: its Kane energy 2|p|²/m is under 0.01 eV. No transition at that point up to 3.0 eV higher has a mean Kane energy of 1 eV.", "Direct absorption that is under 1 per μm, but can still matter in a thick piece, begins at the least direct gap of 4.14 eV.", "The polarisations' onsets lie close together: their spread, from where one reaches 1 per μm to where all do, is 0.06 eV.", "Up to 11 eV, the mean ε₂, smoothed by 0.1 eV, has peaks of 0.55 at 7.5 eV, 1.1 at 8.5 eV, 1.1 at 9.1 eV and 0.95 at 10.7 eV.", "The shift exceeds the gap that it corrects, so the strength of the absorption near the edge is uncertain. Where that absorption is strong, the index is uncertain too, even at long wavelengths. In a magnet one shift for all transitions is crude, and those within an ion's own shell, which colour many such crystals, are missing. With Np, spin–orbit coupling could lower the edge by anything from almost nothing to about 1.2 eV, and no value from this spectrum is corrected for that. If p, d or f levels of Np form a band edge, spin–orbit coupling mixes them, which can brighten a weak or forbidden transition, though not one that parity forbids. r²SCAN misplaces the f levels of Np, so the transitions from or to them are unreliable.", "The remaining notes are on the crystal's structure and ground state.", "The magnetic order is undecided, since the lowest states are too close to rank with confidence."]}, "run_times": {"this_property": ["HSE06 single point with band energies, 2 runs (12 atoms, 75 k-points, bands at 6 k-points, spin-polarised): 93 s to 2.9 min each on 16 vCPUs.", "PBEsol+U single point, 2 runs (12 atoms, 16 k-points, spin-polarised): 9 to 12 s each on 4 vCPUs (Intel Xeon).", "PBEsol+U search for the lowest filling of the orbitals (12 atoms, 16 k-points, spin-polarised, light settings): 36 s on 4 vCPUs (Intel Xeon).", "r²SCAN single point with independent-particle optics, 2 runs (12 atoms, 256 k-points, spin-polarised): 1.9 min (1 k-point for the optics, 35 empty bands) and 11 min (54 empty bands, k·p interpolation between the k-points) on 4 vCPUs (Intel Xeon).", "Together these used 2.1 vCPU-hours."]}}